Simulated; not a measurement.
{"formula": "Mn0.5Fe0.5CoP", "space_group": "Pnma", "property": "random alloy", "of": {"alloy": "Mn1-xFexCoP", "x": 0.5}, "method": {"name": "r²SCAN on a special quasirandom cell of 60 atoms, at 0 K and without the entropy of mixing", "program": "The DFT code, and icet 4.0 for the arrangement", "known_error": "We have no test on such alloys, and in our tests on eight alloys of two metals, the mixing energy missed the measured or fitted one by 17 meV per atom on average, and by 48 in Cu–Au."}, "notes": ["The cell's spins were started in the ferromagnetic order that was found for MnCoP, but any on Fe as they lie in FeCoP. No other start was tried, so a lower state may exist, and a real alloy's spins may be disordered. The mixing energy is taken from each end member's own lowest state, which for FeCoP is ferromagnetic.", "In our tests on metals, r²SCAN made strong magnets' moments 14% too large on average, and gave moments to many that have no magnetic order, which can also shift a mixing energy.", "Without a U, r²SCAN's gap in a compound with moments on an open d shell can be several times too narrow, or missing.", "r²SCAN puts the magnetic metals Cr, Fe and Co too low in energy beside many of their compounds, so one that has been made can seem unstable, most of all where that element is among its competing phases. In our tests, the formation energies of CoSb, Co₂P, Zr₂Co, HfCo₂, FeGe, FeSi and Cr₃Si lay about 0.1 to 0.2 eV per atom above measured ones, but those of Pt's alloys with Cr or Fe (CrPt₃, FePt, FePt₃ and Fe₃Pt) lay about as far below."], "caution": "Some of these results are doubtful; see the notes after them.", "values": {"mixing_energy_meV_per_atom": 1.7, "interaction_parameter_eV_per_shared_site": 0.02, "formation_energy_eV_per_atom": -0.535, "net_spin_moment_μB_per_atom": 0.9, "mean_sizes_of_spin_moments_in_atomic_spheres_μB": {"Mn": 3.13, "Fe": 2.3, "Co": 0.11, "P": 0.05}, "density_g_per_cm3": 7.27, "volume_Å3_per_atom": 11.07, "volume_above_vegards_law_percent": 0.4}, "structure": {"cell": {"a": 5.891, "b": 3.445, "c": 6.545}, "sites": [[{"Mn": 0.5, "Fe": 0.5}, "4c", 0.0305, 0.25, 0.1626], ["Co", "4c", 0.1406, 0.25, 0.5653], ["P", "4c", 0.2687, 0.25, 0.8742]], "relaxed_in": "r²SCAN", "starting_structure": "one between the relaxed MnCoP and FeCoP, both begun in the structure of MnCoP, which is a measured one from the Crystallography Open Database"}, "ground_state": {"method": "r²SCAN", "program": "dft", "energy_above_hull_meV_per_atom": 2}, "notes_on_the_results": {"notes": ["Those differ slightly, which adds to the error of any difference between the runs, and can by itself fail a check.", "The mixing energy takes the end members on the cell's own k-points, and would be 1.7 meV per atom with them on their usual meshes. In our tests on small cells of metals, the k-points left errors of up to 4 meV per atom in the mixing energy.", "The structure is the supercell's average, in MnCoP's symmetry, and the atoms lie up to 0.08 Å from its sites. A learned potential took the relaxation's first steps, and DFT finished it.", "The formation energy is relative to antiferromagnetic δ-Mn (lower in r²SCAN than its usual form), ferromagnetic bcc Fe, ferromagnetic fcc Co (lower in r²SCAN than its usual form) and black P (measured enthalpies usually start from red P or else from white P, which lies higher).", "Another structure of this formula, one from our own calculations in space group P2_1/m, lies 2 meV per atom below the crystal, which counts as a tie, and has nearly the same volume."]}, "run_times": {"this_property": ["r²SCAN single point, 4 runs (12 atoms, spin-polarised): from 14 s (72 k-points) to 24 s (320 k-points, light settings) on 4 vCPUs (AMD EPYC), summing to 77 s.", "r²SCAN single point, 16 runs (spin-polarised): from 9 s (12 atoms, 360 k-points, light settings) to 64 s (24 atoms, 300 k-points) on 16 vCPUs (AMD EPYC), summing to 5.9 min.", "r²SCAN relaxation, 3 runs (spin-polarised, 6 steps): from 18 s (12 atoms, 280 k-points) to 47 s (24 atoms, 162 k-points) on 16 vCPUs (AMD EPYC), summing to 97 s.", "r²SCAN single point with band energies (12 atoms, 660 k-points, bands at 282 k-points, spin-polarised): 26 s on 16 vCPUs (AMD EPYC).", "The learned potential PET-OMat, first guess at the structure, which DFT may not use (12 atoms): 8 s on 4 vCPUs (AMD EPYC).", "r²SCAN single point, 2 runs (12 atoms): 9 s (360 k-points, light settings) and 15 s (72 k-points, spin-polarised) on 4 vCPUs (AMD EPYC).", "r²SCAN single point, 28 runs (spin-polarised): from 6 s (12 atoms, 360 k-points, light settings) to 5.9 min (60 atoms, 160 k-points) on 16 vCPUs, summing to 16 min.", "r²SCAN relaxation, 6 runs (spin-polarised): from 14 s (12 atoms, 320 k-points, 7 steps) to 7.0 min (60 atoms, 64 k-points, 5 steps) on 16 vCPUs, summing to 9.7 min.", "r²SCAN single point (12 atoms, 320 k-points, spin-polarised, light settings): 1.9 min on 16 vCPUs (AMD EPYC).", "r²SCAN single point with band energies (12 atoms, 720 k-points, bands at 300 k-points, spin-polarised): 25 s on 16 vCPUs (AMD EPYC).", "The learned potential PET-OMat, relaxations of the shaken end members, with the choice of their supercell (60 atoms): 18 s on 4 vCPUs (Intel Xeon).", "icet and the learned potential PET-OMat, search for a special quasirandom structure, and its relaxation to start DFT from (60 atoms): 22 s on 4 vCPUs (Intel Xeon).", "Together these used 9.8 vCPU-hours.", "Its runs, timed or not, include those on its pure end members."]}}